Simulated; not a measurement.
{"formula": "As2TeSe2", "space_group": "C2/m", "property": "point defect", "of": {"defect": "Mn on As's site", "site": ["As", "4i", 0.2952, 0, 0.8632]}, "method": {"name": "r²SCAN+rVV10 supercell at one k-point, searched from several starting structures in PBEsol, corrected for its size, and set against HSE06's band edges, with the energies from a larger supercell of 100 atoms at four k-points", "program": "VASP 6.6.1, with our DFT code for the band edges and the permittivity, and pydefect 0.10.1 for the correction", "known_error": "Twenty-nine levels of Ti to Cu, nearly all in tetrahedral semiconductors, were 0.2 eV from measured ones on average, but both in gaps of over 3.5 eV were 0.8 too high; formation energies were 0.5 eV off for Schottky and Frenkel pairs, nearly all in halides, and a like calculation of neutral oxygen vacancies was 0.8 eV off; those tests had no larger supercell."}, "notes": ["Charges from +4 to −2 were calculated, in a supercell of 50 atoms whose images lie 9.5 Å apart. There, at one mean-value k-point, away from Γ, VASP relaxed 42 defect structures with PBEsol, and then, with r²SCAN+rVV10, the best at each charge that the defect held. A relaxation stops, often at its first step in the second functional, once it is predicted to gain under 4 meV more in the first or 8 meV in the second, and that gain is counted. One that runs out of steps may have up to 50 meV left. The size correction (after Kumagai and Oba) uses a static permittivity of 16 to 173 by axis. Of two sites it is on the one that is lowest at a charge of +4, by 0.49 eV in PBEsol. Its other charges were started only there, and on another site its levels may differ.", "The remaining notes are on the crystal's structure and ground state.", "Without spin–orbit coupling, a narrow gap in r²SCAN+rVV10 of a compound of Sb, Te, Hg or Tl can be too wide as well as too narrow."], "caution": "Some of these results are doubtful; see the notes after them.", "values": {"host_band_gap_eV": 1.0, "stable_charges": [1, 0, -1], "further_charges_may_be_stable": true, "transition_levels": [{"charges": "+1/0", "above_valence_band_eV": 0.23, "below_conduction_band_eV": 0.77}, {"charges": "0/-1", "above_valence_band_eV": 0.36, "below_conduction_band_eV": 0.63}], "formation_energy_with_fermi_level_at_valence_band_top_eV": {"+1": 0.08, "0": 0.32, "-1": 0.68}, "formation_energy_with_fermi_level_in_mid_gap_eV": 0.18, "growth_for_these_energies": {"favours_the_defect": "most", "chemical_potentials_from_elements_at_0_K_eV": {"Mn": -1.65, "As": -0.02}, "in_equilibrium_with": ["elemental Te", "solid As₂Se₃ from the Materials Project", "solid As₂Te₃ from the Materials Project", "solid MnSe from the Materials Project"]}, "unpaired_electrons": {"+1": 3, "0": 4, "-1": 5}}, "structure": {"cell": {"a": 14.327, "b": 3.842, "c": 9.507, "beta": 94.86}, "sites": [["As", "4i", 0.1178, 0, 0.4333], ["As", "4i", 0.2952, 0, 0.8632], ["Te", "4i", 0.4738, 0, 0.7213], ["Se", "4i", 0.1373, 0, 0.9653], ["Se", "4i", 0.2662, 0, 0.3298]], "relaxed_in": "r²SCAN+rVV10", "starting_structure": "a calculated one, made by putting other elements into a structure from the Materials Project or the Crystallography Open Database and relaxing it with the learned potential PET-OMat"}, "ground_state": {"method": "r²SCAN+rVV10", "program": "our DFT code", "energy_above_hull_meV_per_atom": 2, "magnetic_order": "none"}, "notes_on_the_results": {"notes": ["Aligned by the mean electrostatic potential, HSE06's valence-band top lies 0.13 eV below r²SCAN+rVV10's, and its conduction-band bottom 0.15 eV above r²SCAN+rVV10's, whose gap is 0.71 eV with the supercell's settings. These values leave out spin–orbit coupling, which narrows the ground state's gap by 0.06 eV. Unless it is said below, a deep level stays put while those edges move, so its depth changes by that edge's shift.", "With r²SCAN+rVV10, VASP also relaxed the states that the first supercell counted, and that come within 1 eV of being stable, in a larger supercell, of 100 atoms whose images lie 14.3 Å apart, and corrected them likewise. That changed their energies by +0.16 eV at +1, +0.15 eV at 0 and +0.16 eV at −1. Those relaxations had one k-point, and the energies are from a last single point on a shifted 2×2×2 mesh, which is four k-points. In the first supercell the perfect crystal's atoms relaxed by 0.17 Å (root mean square) from the structure that gives its band edges, and in the larger by only 0.01 Å. So the first move is taken to be an artefact of that cell's one k-point, and those changes include undoing it. The search for the defect's site and structures, and for the charges that it holds, was made in the first cell, so a lower site or state may have been missed, and the bond lengths that are given here are rough. The results include those changes, while the structures and the energy of any state that wasn't run there are the first cell's. Counting from the valence-band top, the first cell alone gave (+1/0) at 0.24 eV; (0/−1) at 0.35 eV. A still larger cell might move the formation energy by up to as much again, either way.", "At a charge of +1, with three unpaired electrons and 85% of the atoms' spin on one Mn, it has 5 Se at 2.43 to 2.55 Å and 1 Te at 2.74 Å, where As had 5 Se at 2.54 to 2.75 Å and 1 Te at 2.99 Å. At a charge of 0, with four unpaired electrons and 92% of the atoms' spin on one Mn, it has 5 Se at 2.46 to 2.69 Å and 1 Te at 2.72 Å, where As had 5 Se at 2.54 to 2.75 Å and 1 Te at 2.99 Å. At a charge of −1, with five unpaired electrons and 95% of the atoms' spin on one Mn, it has 5 Se at 2.61 to 2.70 Å and 1 Te at 2.98 Å, where As had 5 Se at 2.54 to 2.75 Å and 1 Te at 2.99 Å.", "These energies put the crystal 2 meV per atom above its competing phases of other formulas, which is within the functional's error, so it is taken as level with them, which narrows the chemical potentials' range or fixes them.", "No figures are given for its capture of an electron at a charge of 0, since the atoms' relaxation between the two charges was calculated only in the first supercell, whose k-point can distort them falsely.", "Where Mn has a partly filled d or f shell, its levels are less sure, since r²SCAN misplaces such a shell. At a charge of +4 a state with two unpaired electrons lay lowest in PBEsol, but had some of its charge in a band. So the one that was kept, with no unpaired electrons, may be an excited state, and that charge more stable than it seems.", "This method gives each carrier all of its band edge's move from r²SCAN to HSE06, or none of it, though a carrier may really take a part. Carriers that several atoms near the defect share, or that spread widely only in the larger supercell, are given none, which may leave the calculated state too low at a charge of +4, +2 and +1. So the energy at a charge of +4 turns on that, and isn't settled.", "These numbers aren't settled, and are only for information. With the Fermi level at the valence-band top, the formation energy came out at 1.48 eV at a charge of +4.", "With the Fermi level at the valence-band top, the formation energy is 1.60 eV at a charge of +2 and 3.52 eV at −2. By these runs those charges are never stable, and in a larger cell the defect may not keep them.", "Elemental Mn is taken as antiferromagnetic, body-centred cubic δ-Mn. That came out below α-Mn, the real form at room temperature, in the collinear magnetic orders that we calculated. With the Fermi level less than 0.32 eV below the conduction-band bottom its energy is below zero, so it would form until it had pushed the Fermi level back.", "The charge 0 is stable by only 0.07 eV, which is within this method's error, so it may not be stable at all. Only the nearest neighbours are listed, so longer bonds may be left out."]}, "run_times": {"this_property": ["Our DFT code, r²SCAN single point, 2 runs (10 atoms): 8 s (40 k-points) and 13 s (144 k-points) on 4 vCPUs (AMD EPYC).", "Our DFT code, r²SCAN single point with band energies (10 atoms, 108 k-points, bands at 158 k-points): 12 s on 16 vCPUs (AMD EPYC).", "Our DFT code, r²SCAN single point with band energies, 4 runs (10 atoms): from 11 s (108 k-points, bands at 11 k-points) to 17 s (80 k-points, bands at 4 k-points) on 4 vCPUs (AMD EPYC), summing to 56 s.", "Our DFT code, HSE06 single point with band energies (10 atoms, 60 k-points, bands at 8 k-points): 3.5 min on 16 vCPUs (AMD EPYC).", "Our DFT code, r²SCAN DFPT Γ-point phonons, permittivity and Born charges with their ground state (10 atoms, 108 k-points, further k-points of its own for the field's response): 2.0 min on 16 vCPUs (AMD EPYC).", "Our DFT code, r²SCAN DFPT Γ-point phonons with their ground state (10 atoms, 432 k-points): 2.4 min on 16 vCPUs (AMD EPYC).", "pydefect, finite-size charge corrections, 47 runs: 2 to 5 s each on 4 vCPUs, summing to 2.1 min.", "Its runs, timed or not, include those on the perfect crystal, and any on an element, but not those behind its hull of competing phases."]}}